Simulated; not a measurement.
{"fragment": "AlF3", "formula": "AlF3", "face": "Mo(110)", "about": "Part of a network of reactions for the thermal atomic layer deposition of Mo on itself. The slab was cut from the crystal at rev-vdW-DF2's lattice (a = 3.149 Å), and is 6.7 Å thick, with its lowest 50% of atoms held. In rev-vdW-DF2's tests of this slab with Cl, CO and an adatom, a finer k-mesh than the energies' moved an energy of adsorption by up to 0.03 eV (1.5%), a wider cell (where the site was the same) by 0.02 eV (0.8%), and more held layers by 0.02 eV (0.9%), where the percentages are of those energies' mean size. ", "method": "Plane-wave PAW DFT. rev-vdW-DF2 made the structures and vibrations, from starts that learned potentials proposed, and r²SCAN+rVV10, optB88-vdW and RPBE are single points on those structures. optB88-vdW is close kin to rev-vdW-DF2, so their agreement shows little, and RPBE has no dispersion, so it binds large fragments too weakly. A star marks what is adsorbed. Each fragment is alone in its cell on a clean face, where a film that grows is crowded and rough. Energies are electronic, with no zero-point energy unless they say so. The slab is Mo64, with its lowest 32 atoms held, in a cell of 1.12 nm² by 22.5 Å, with a dipole correction. Its k-mesh is 2×2 shifted for structures and 3×3 for energies, which are extrapolated from a Gaussian smearing of 0.2 eV. Each energy had a search for lower electronic states. rev-vdW-DF2's also tested for a magnet, and the other methods have spin only where it found one. Free molecules and solids were relaxed in rev-vdW-DF2 too, in cells and meshes of their own, and each method has one cutoff for them and the slab. Atoms count as bonded within 1.22 times the sum of their covalent radii plus 0.1 Å, and hollows of different stacking aren't told apart. Wavenumbers are with the slab held still, so by the reduced mass the stretch of a bond to one of its atoms is too low, by up to about half where that atom is much the lighter.", "search": "The learned potential PET-MAD relaxed 112 starts, which were made by docking it at random sites. It then tried 64 changes to the lowest. Another learned potential relaxed 144 more starts. DFT relaxed 5 of the proposed structures.", "known_errors": ["Against 9 binding energies of H, O and small molecules on Ru, Rh and Ir, derived from measurements, the mean absolute error was 0.33 eV (29% of the mean size) in rev-vdW-DF2, 0.49 (43%) in r²SCAN+rVV10, 0.33 (29%) in optB88-vdW and 0.29 (25%) in RPBE. In rev-vdW-DF2, all of them were too strong. RPBE's error is mostly that of NH₃ and two alkanes, which it binds too weakly or not at all. In rev-vdW-DF2, 7 differences between them of over 0.2 eV (0.61 on average) were 25% off, and 100% had the right sign. So rev-vdW-DF2 missed our pass mark (0.2 eV and 25%, with differences under 50% off and 85% right in sign). Trends between faces are barely tested. No measured case had a halogen, a precursor or a large ligand, or was on Mo or a compound.", "In all 26 whole reactions that were checked against tabulated enthalpies (of metal halides, carbonyls and RuO₄), all four methods put the way from the gaseous precursor to the film too far uphill, by a mean 1.6 to 1.9 eV a molecule (47% to 57% of the mean size). Their spread doesn't show this error, and how it's shared among the steps is unknown.", "A random 75 early fragments were searched again, about three times as hard and from another seed. In rev-vdW-DF2 that found a state over 0.1 eV lower (3% of a mean formation energy) in 6 of them, by at most 0.8 eV. The larger ones among them had had about 50 to 65 starts on PET-MAD, where later ones have 112."], "first_starts_that_became_something_else_on_PET-MAD": {"AlF2* + F*": 1}, "adsorption_energy_eV": {"reaction": "AlF3(g) → AlF3*", "rev-vdW-DF2": -1.94, "r²SCAN+rVV10": -2.28, "optB88-vdW": -1.98, "RPBE": -1.29, "range": "0.99 eV, 53% of their mean size (0.34 eV without RPBE)", "signs": "agree"}, "formation_energy_eV": {"reaction": "Al(solid) + 3 HF(g) → AlF3* + 1.5 H2(g)", "rev-vdW-DF2": -5.66, "r²SCAN+rVV10": -6.07, "optB88-vdW": -6.05, "RPBE": -4.81, "range": "1.26 eV, 22% of their mean size (0.41 eV without RPBE)", "signs": "agree"}, "desorption": {"about": "Whole, by detailed balance with an ideal gas, assuming that every collision sticks with no barrier, on 15 sites a nm². It may react sooner. The adsorbate's atoms vibrate harmonically on a rigid slab, with imaginary modes and those under 50 cm⁻¹ raised to that, which understates the entropy of what is loosely bound.", "°C": [200, 300, 400], "rev-vdW-DF2_zero_point_change_on_adsorbing_eV": 0.01, "free_energy_of_adsorption_at_10_Pa_eV": {"rev-vdW-DF2": [-0.71, -0.46, -0.22], "r²SCAN+rVV10": [-1.06, -0.81, -0.57], "optB88-vdW": [-0.75, -0.51, -0.27], "RPBE": [-0.06, 0.18, 0.42]}, "log10_rate_constant_per_s": {"rev-vdW-DF2": [-3.6, -0.2, 2.2], "r²SCAN+rVV10": [-7.3, -3.2, -0.4], "optB88-vdW": [-4.1, -0.6, 1.9], "RPBE": [3.3, 5.5, 7.0], "range": [10.6, 8.7, 7.4], "range_without_RPBE": [3.7, 3.0, 2.6]}}, "in_rev-vdW-DF2": {"bonded": "Al to 3 Mo; F to 1 Mo (×2)", "bonds_to_the_slab_Å": {"Al1–Mo(s)": [2.76, 2.91, 2.91], "F2–Mo(s)": [2.24], "F3–Mo(s)": [2.24]}, "own_bonds_Å": {"Al1–F2": 1.77, "Al1–F3": 1.77, "Al1–F4": 1.66}, "bader_charge_e": -0.48, "bader_charges_e": {"Al1": 2.09, "F2": -0.85, "F3": -0.85, "F4": -0.87}, "work_function_eV": {"clean": 4.84, "with_it": 5.5}, "d_band_centre_of_the_bonded_atoms_when_clean_eV": -0.21, "largest_move_of_a_slab_atom_Å": 0.1, "wavenumbers_cm-1": "65 71 96 108 173 186 206 274 358 525 585 823", "poses_and_their_eV_above_it_on_the_structures_mesh": [["Al to 3 Mo; F to 1 Mo (×2)", 0.0], ["Al to 3 Mo; F to 1 Mo (×2)", 0.08]], "structure_Å": "Al1 0.00 0.00 2.38; F2 0.12 -1.77 2.30; F3 1.70 0.48 2.30; F4 -0.70 0.50 3.80; Mo(s) -0.24 -1.78 0.09; Mo(s) -1.12 0.80 -0.01; Mo(s) 1.60 0.83 0.09"}, "run_times": ["a search for a fragment's poses with the learned potential PET-MAD (68 atoms): 244 s on 16 vCPUs (AMD EPYC).", "relaxations with a learned potential, and not DFT (68 atoms): 6 s on one shared H100.", "rev-vdW-DF2 relaxation of a slab, 6 runs (64 to 68 atoms): 29 to 354 s each on 16 vCPUs (AMD EPYC, Intel Xeon).", "rev-vdW-DF2 single point on a slab, with a search for lower electronic states, 3 runs (64 to 68 atoms): 19 to 279 s each on 16 vCPUs (AMD EPYC).", "r²SCAN+rVV10 single point on a slab, with a search for lower electronic states, 2 runs (64 to 68 atoms): 123 to 239 s each on 16 vCPUs (AMD EPYC, Intel Xeon).", "optB88-vdW single point on a slab, with a search for lower electronic states, 2 runs (64 to 68 atoms): 37 to 42 s each on 16 vCPUs (AMD EPYC).", "RPBE single point on a slab, with a search for lower electronic states, 2 runs (64 to 68 atoms): 32 to 47 s each on 16 vCPUs (AMD EPYC).", "rev-vdW-DF2 force constants of an adsorbate by finite differences in the DFT code (68 atoms): 375 s on 16 vCPUs (Intel Xeon)."]}